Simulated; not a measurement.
{"formula": "Sr3Y2UN6", "space_group": "C2/m", "property": "relaxed structure and formation energy", "method": {"name": "r²SCAN", "program": "dft", "known_error": "On compounds of Pa to Cm in our tests, with or without rVV10, it missed over 50 measured formation enthalpies by 0.07 to 0.08 eV per atom and 147 volumes by 2.2% on average. Its competing phases and elements may have used any of our builds. Put on one zero, their energies agreed within 0.13 meV per atom in nine of ten, but about one magnetic run in fifty ended in another state."}, "notes": ["A learned potential took the relaxation's first steps, and DFT finished it. No distortion of lower symmetry was looked for, except any that an order of spins or orbitals brings, so the crystal may be unstable against one.", "The values with spin–orbit coupling rest on a further run, with no atom moved. All the others leave it out. With Pa to Cm we haven't tested the coupling's effect on the formation energy against measurement, and it can differ much between functionals and between programs.", "The hull is built from a list of measured and predicted phases of these elements, in the same method. Most of those were relaxed by a learned potential and then loosely by DFT, which in a few left the potential's cell as it was.", "In our tests the cohesive energies of 22 transition metals missed by 0.4 eV per atom on average, and a compound carries its elements' errors in proportion.", "In our tests the cohesive energies of Th to Cm missed by up to 1 eV per atom.", "A label such as Sr1 counts that element's sites, in the structure's order.", "Our list of phases has no other structure of this formula, so none was compared.", "In our tests against measurement, r²SCAN bound U₂N₃ too strongly, by 0.12 to 0.15 eV per atom, though it had UN's formation energy right.", "Uranium has no stable isotope, so this crystal is radioactive.", "The gap in r²SCAN is typically 20 to 30% too narrow, by our tests.", "With spin–orbit coupling a gap in r²SCAN is usually too narrow, so it needn't be nearer the real one than the gap without."], "structure": {"cell": {"a": 6.121, "b": 10.597, "c": 6.323, "beta": 108.84}, "sites": [["Sr", "2a", 0, 0, 0], ["Sr", "4g", 0, 0.3318, 0], ["Y", "4h", 0, 0.1665, 0.5], ["U", "2d", 0, 0.5, 0.5], ["N", "4i", 0.2612, 0, 0.7046], ["N", "8j", 0.2224, 0.346, 0.7055]], "relaxed_in": "r²SCAN", "before_relaxation": {"source": "a calculated one from the Alexandria database", "space_group": "C2/m", "cell": {"a": 6.155, "b": 10.659, "c": 6.353, "beta": 108.87}, "sites": [["Sr", "2a", 0, 0, 0], ["Sr", "4g", 0, 0.3321, 0], ["Y", "4h", 0, 0.1666, 0.5], ["U", "2d", 0, 0.5, 0.5], ["N", "4i", 0.2619, 0, 0.7041], ["N", "8j", 0.2222, 0.3461, 0.7054]]}}, "values": {"formation_energy_eV_per_atom": -1.522, "energy_above_hull_meV_per_atom": 0, "cohesive_energy_eV_per_atom": 5.51, "band_gap_eV": 1.65, "gap_is_direct": false, "least_direct_gap_eV": 1.68, "density_g_per_cm3": 6.53, "volume_Å3_per_atom": 16.17, "magnetic_order": "none", "formation_energy_with_spin_orbit_eV_per_atom": -1.541, "band_gap_with_spin_orbit_eV": 1.42, "least_direct_gap_with_spin_orbit_eV": 1.53, "dimensions_of_bonding": 3, "is_polar": false, "nearest_neighbours_Å": {"U–N": 2.24, "Y–N": 2.45, "Sr–N": 2.64}, "neighbours": {"Sr1": "6 N (4 at 2.64 and 2 at 2.82 Å) [SrN₆ octahedron, angles 76 to 104°]", "Sr2": "6 N (2 at 2.64, 2 at 2.65 and 2 at 2.80 Å) [SrN₆ octahedron, angles 76 to 100°]", "Y": "6 N at 2.45 Å, 3 Y at 3.53 Å and 3 U at 3.53 Å [YN₆ octahedron, angles 78 to 97°]", "U": "6 N (2 at 2.24 and 4 at 2.25 Å) and 6 Y at 3.53 Å [UN₆ octahedron]", "N1": "1 U at 2.24 Å, 2 Y at 2.45 Å and 3 Sr (2 at 2.65 and 1 at 2.82 Å)", "N2": "1 U at 2.25 Å, 2 Y at 2.45 Å and 3 Sr (2 at 2.64 and 1 at 2.80 Å)"}, "shortest_distances_of_other_pairs_Å": {"Sr–Sr": 3.52, "Sr–Y": 3.61, "Sr–U": 3.62}, "lowest_mixture_of_other_formulas": [{"formula": "Sr3UN4", "space_group": "P2/c", "share_of_atoms": 0.667, "formation_energy_eV_per_atom": -1.288, "structure_is_from": "Alexandria"}, {"formula": "YN", "space_group": "Fm-3m", "share_of_atoms": 0.333, "formation_energy_eV_per_atom": -1.959, "structure_is_from": "the Materials Project"}], "energy_above_that_mixture_meV_per_atom": -10}, "notes_on_the_results": {"notes": ["Through its 6 N, each Sr shares edges with 6 Sr, 4 Y and 2 U, and corners with 4 Y and 2 U. Through its 6 N, Y shares edges with 6 Sr, 3 Y and 3 U, and corners with 6 Sr. Through its 6 N, U shares edges with 6 Sr and 6 Y, and corners with 6 Sr.", "The formation energy is relative to fcc Sr (ferromagnetic in r²SCAN, unlike the real metal; the moments lower that metal by about 8 meV per Sr atom), hcp Y (ferromagnetic in r²SCAN, unlike the real metal; the moments lower that metal by about 40 meV per Y atom), α-U and N₂ molecules.", "No moments survive from a start with parallel spins.", "The band gap is indirect, from a point near k = (0, 0.37, 0) to a point near k = (0.65, 0, −0.32). The least direct gap lies at a point near k = (0.17, 1, 0.39). Here k is in the reciprocal axes of the conventional cell."]}, "run_times": {"relaxation_and_ground_state": ["The learned potential PET-OMat, first guess at the structure, which DFT may not use (12 atoms): 10 s on 4 vCPUs (Intel Xeon).", "r²SCAN single point, 3 runs (12 atoms): from 7 s (32 k-points) to 31 s (6×6×6 k-mesh) on 4 vCPUs, summing to 66 s.", "r²SCAN relaxation (12 atoms, 60 k-points, 7 steps): 33 s on 16 vCPUs (Intel Xeon).", "r²SCAN single point with band energies, 2 runs (12 atoms, 60 k-points): 8 s (bands at 85 k-points) and 10 s (bands at 86 k-points) on 16 vCPUs (AMD EPYC).", "r²SCAN single point with band energies (12 atoms, 60 k-points, bands at 33 k-points): 13 s on 4 vCPUs (AMD EPYC).", "r²SCAN+SOC single point with band energies, 2 runs (12 atoms, 32 k-points): 11 s (bands at 14 k-points) and 17 s (with a search for the band edges over many further k-points) on 16 vCPUs (AMD EPYC).", "Together these used 27 vCPU-minutes."]}}